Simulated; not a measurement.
{"material": "Fd-3m SrPd₂(111) on R-3m Bi₄Se₃(0001)", "family": "joints between two conductors", "design": {"substrate": "Bi4Se3", "film": "SrPd2", "fit": 1}, "method": "One abrupt interface between two stoichiometric slabs in vacuum, at 0 K, with the film strained to the substrate. Indices are on the axes of each space group's standard setting. Each crystal was relaxed beforehand in r²SCAN+rVV10 in VASP. The learned potential PET-MAD ranked its faces and endings, and with D3 chose the arrangement, and but for magnetic metals and some other magnets set the film's thinning and inner displacements and each slab's far face, which DFT holds as they are. r²SCAN+rVV10 in our DFT code (PAW, 480 eV, dipole correction) relaxed up to 6 Å on each side of the interface, and the same atoms of each slab alone, for up to three pairs of endings. The values are those of the pair with the highest work of separation less the cost of its two cuts, which is the potential's less what the bare slabs gain in DFT.", "check_against_measurements": {"summary": "The works were compared with published values for 30 pairs. The 6 pairs of solid elements, whose values rest on estimated surface energies, were 0.27 J/m² off (root mean square), but the 24 of a metal on a carbide, nitride or boride, mostly measured as liquid drops and then raised by 28% (the median by which the solid metals' calculated surface energies exceed their liquids' measured surface tensions), were 1.3 J/m² too high on average, and their differences hardly beat predicting none (1.15 against 1.26 J/m²). The work functions of 41 faces, nearly all of elements, were 0.31 eV off, and 0.11 eV too low on average. Works between other compounds, and the distance, are unchecked. About a fifth of the library was added after this comparison: most of its magnets, ordered alloys and semimetals, every crystal of over 24 atoms, and those with Pr, Nd or a noble gas.", "properties": {"work of separation": {"bar": "missed, with an error in a change of 1.18 J/m², against a bar of 0.45 and 1.44 for predicting no change", "least_change_taken_as_resolved": "1.45 J/m²"}, "contact potential": {"bar": "missed, with an error in a change of 0.41 eV, against a bar of 0.30 and 0.82 for predicting no change", "least_change_taken_as_resolved": "0.45 eV"}}}, "warnings": ["Nothing tests how far the two crystals would react in time, or whether this interface could be grown. Other faces, endings or oxygen contents can give very different values."], "caution": "Some of these results are doubtful; see the notes after them.", "substrate": {"formula": "Bi4Se3", "space_group": "R-3m", "lattice_lengths_A": [4.275, 4.275, 40.73], "face": "(0001)", "cells_in_the_ending": 1, "outer_planes_before_relaxing": "Bi, Bi at 1.7 Å", "on_the_relaxed_bare_face": "each element's outermost atom lies at a depth of 0.0 Å for Bi and 4.3 Å for Se", "bare_work_function_eV": 4.42}, "film": {"formula": "SrPd2", "space_group": "Fd-3m", "lattice_lengths_A": [7.834, 7.834, 7.834], "face": "(111)", "cells_in_the_ending": 1, "outer_planes_before_relaxing": "Pd, Sr at 0.6 Å, Pd₃ at 2.3 Å", "on_the_relaxed_bare_face": "each element's outermost atom lies at a depth of 0.0 Å for Pd and 0.2 Å for Sr", "note": "The lattice lengths are the unstrained crystal's, and the bare levels the strained film's.", "bare_work_function_eV": 2.84}, "fit": "4 cells of SrPd₂(111) on 7 of Bi₄Se₃(0001), with [1-10] along [41-50], in 110.8 Å² and 121 atoms; the film is strained by +2.1% and +2.1% in the plane and −1.7% along its normal", "values": {"work_of_separation_J_per_m2": 1.57, "shortest_distance_across_A": 2.71, "contact_potential_eV": -1.58}, "standard_errors": {}, "definitions": {"work_of_separation_J_per_m2": "The energy to part the interface into two relaxed slabs, with the film still strained.", "shortest_distance_across_A": "The shortest distance between an atom of the substrate and one of the film.", "contact_potential_eV": "The film's work function less the substrate's, on the bare faces that join."}, "search": ["the learned potential PET-MAD, with D3's dispersion, relaxed 64 placings of 4 pairs of endings, and has a work of separation of 1.62 J/m² for this one", "Bi₄Se₃ ends, before relaxing and in one cell of its face, in Bi, Bi at 1.7 Å", "SrPd₂ ends, before relaxing and in one cell of its face, in Pd, Sr at 0.6 Å, Pd₃ at 2.3 Å"], "other_endings": ["in the same DFT with Bi₄Se₃ ending in Se, Bi at 1.5 Å, which ranks 0.20 J/m² behind: contact potential −2.12 eV and work of separation 1.37 J/m², with a bare work function of 4.96 eV for Bi₄Se₃ and Pd–Se nearest across (its joined cell's furthest atom, of Bi, moved 1.62 Å; less sure, for a rearranged joined cell and the start of a reaction or of mixing)", "in the same DFT with Bi₄Se₃ ending in Se, Bi at 1.5 Å and SrPd₂ ending in Sr, Pd₃ at 1.7 Å, which ranks 0.60 J/m² behind: contact potential −2.98 eV and work of separation 0.97 J/m², with a bare work function of 4.96 eV for Bi₄Se₃, a bare work function of 1.98 eV for SrPd₂ and Sr–Se nearest across (its joined cell's furthest atom, of Sr, moved 1.04 Å)"], "bonding": "shortest distance across 2.71 Å (Pd–Bi, the film's atom first); contacts within 1.17 times their covalent radii and 0.7 Å of both atoms' shortest: Pd–Bi 19.0 per nm² at 2.71–3.00 Å, Sr–Bi 9.9 per nm² at 3.25–3.87 Å", "structure": {"cell_A": [[-2.137, 11.106, 0.0], [-8.55, -7.404, 0.0], [0.0, 0.0, 40.32]], "symbols": "Se Bi Se Bi Se Bi Bi Se Bi Se Bi Se Bi Bi Se Bi Se Bi Se Bi Bi Se Bi Se Bi Se Bi Bi Se Bi Se Bi Se Bi Bi Se Bi Se Bi Se Bi Bi Se Bi Se Bi Se Bi Bi Sr Pd Pd Pd Sr Pd Sr Pd Pd Pd Sr Pd Sr Pd Pd Pd Sr Pd Sr Pd Pd Pd Sr Pd Sr Pd Pd Pd Sr Pd Sr Pd Pd Pd Sr Pd Sr Pd Pd Pd Sr Pd Sr Pd Pd Pd Sr Pd Sr Pd Pd Pd Sr Pd Sr Pd Pd Pd Sr Pd Sr Pd Pd Pd Sr Pd Sr Pd Pd Pd Sr Pd", "substrate_atoms": 49, "positions_from_the_learned_potential_A": [[-8.55, 0.0, 7.44], [-6.41, -1.23, 8.9], [-4.27, -2.46, 10.8], [-4.27, -0.0, 12.62], [-6.4, -1.23, 14.14], [-3.85, -2.47, 16.8], [-7.83, 0.33, 17.71], [-8.55, -7.4, 7.44], [-8.55, 2.47, 8.9], [-6.41, 1.24, 10.8], [-6.41, 3.7, 12.62], [-8.54, 2.44, 14.12], [-6.24, 2.97, 17.66], [-0.5, -0.04, 17.74], [-6.41, 3.71, 7.44], [-4.27, 2.47, 8.9], [-2.13, 1.24, 10.8], [-2.14, 3.7, 12.62], [-4.31, 2.49, 14.11], [-2.81, 1.72, 16.79], [-5.78, 4.96, 20.21], [-6.41, -3.7, 7.44], [-6.41, 6.18, 8.9], [-4.27, 4.94, 10.8], [-4.27, 7.4, 12.62], [-6.39, 6.17, 14.15], [-3.99, 6.27, 17.53], [-6.42, -3.63, 17.83], [-2.14, 3.71, 7.44], [-8.55, -4.93, 8.9], [-8.55, 4.94, 10.8], [-6.41, -3.7, 12.62], [-8.56, -4.93, 14.15], [-8.53, 4.75, 16.54], [-8.74, -4.82, 20.36], [-4.27, 7.41, 7.44], [-2.13, 6.18, 8.9], [-8.55, -2.46, 10.8], [-8.55, -0.0, 12.62], [-2.12, 6.15, 14.11], [-1.51, 4.26, 18.06], [-1.62, 7.95, 20.15], [-4.27, 0.0, 7.44], [-2.13, -1.23, 8.9], [-2.13, 8.64, 10.8], [-0.0, -0.0, 12.62], [-2.12, -1.21, 14.12], [-2.02, 8.38, 16.43], [-4.13, -0.22, 18.84], [-5.77, 4.67, 32.88], [-2.56, 0.95, 31.3], [-5.26, 1.88, 31.3], [-3.1, 3.75, 31.3], [-5.78, 4.66, 29.57], [-3.64, 2.19, 29.1], [-6.85, 1.57, 28.56], [-4.71, 3.42, 26.88], [-7.38, 4.35, 26.88], [-4.18, 0.64, 26.88], [-6.86, 1.57, 25.18], [-5.78, 4.59, 24.71], [-3.65, 2.17, 24.1], [-6.85, 5.9, 22.64], [-4.17, 4.96, 22.55], [-6.31, 3.08, 22.35], [-3.61, 2.39, 20.61], [-1.59, -0.07, 20.27], [-4.7, -0.88, 32.88], [-3.63, 6.5, 31.3], [-6.33, 7.44, 31.3], [-4.17, 9.31, 31.3], [-4.71, -0.89, 29.57], [-4.71, 7.74, 29.1], [-5.78, -3.98, 28.56], [-3.64, -2.13, 26.88], [-6.32, -1.2, 26.88], [-5.24, 6.2, 26.88], [-5.76, -3.97, 25.29], [-4.71, -0.87, 24.69], [-4.68, 7.74, 24.03], [-5.73, 0.34, 22.44], [-3.12, -0.56, 22.49], [-5.22, -2.46, 22.55], [-5.08, 8.21, 20.43], [-2.95, 5.54, 20.12], [-10.05, 0.97, 32.88], [-6.84, -2.75, 31.3], [-9.54, -1.82, 31.3], [-7.37, 0.05, 31.3], [-10.06, 0.96, 29.57], [-7.92, -1.51, 29.1], [-2.58, 5.27, 28.56], [-8.98, -0.28, 26.88], [-3.11, 8.05, 26.88], [-8.45, -3.06, 26.88], [-2.57, 5.26, 25.26], [-10.02, 0.97, 24.65], [-7.93, -1.5, 24.06], [-2.56, 9.59, 22.37], [-8.4, 1.18, 22.31], [-2.06, 6.76, 22.55], [-7.38, -1.56, 20.53], [-5.88, -4.39, 20.38], [-8.98, -4.59, 32.88], [-7.9, 2.8, 31.3], [-10.6, 3.73, 31.3], [-8.44, 5.6, 31.3], [-8.99, -4.6, 29.57], [-8.98, 4.04, 29.1], [-1.51, -0.28, 28.56], [-7.92, -5.83, 26.88], [-2.04, 2.5, 26.88], [-9.52, 2.5, 26.88], [-1.5, -0.31, 25.24], [-9.03, -4.56, 24.71], [-8.99, 4.02, 23.99], [-1.52, 4.08, 22.34], [-7.35, -4.22, 22.65], [-1.0, 1.23, 22.6], [-8.85, 3.62, 20.28], [-6.65, 1.49, 20.07]], "relaxed_positions_A": [[-8.55, 0.0, 7.44], [-6.41, -1.23, 8.9], [-4.27, -2.46, 10.8], [-4.27, 0.0, 12.62], [-6.4, -1.24, 14.15], [-3.82, -2.55, 16.75], [-7.7, 0.32, 17.67], [-8.55, -7.4, 7.44], [-8.55, 2.47, 8.9], [-6.41, 1.24, 10.8], [-6.41, 3.7, 12.62], [-8.54, 2.44, 14.12], [-6.22, 2.97, 17.72], [-0.51, -0.08, 17.8], [-6.41, 3.71, 7.44], [-4.27, 2.47, 8.9], [-2.13, 1.24, 10.8], [-2.14, 3.7, 12.62], [-4.31, 2.49, 14.1], [-2.75, 1.73, 16.74], [-5.73, 4.99, 20.31], [-6.41, -3.7, 7.44], [-6.41, 6.18, 8.9], [-4.27, 4.94, 10.8], [-4.27, 7.4, 12.62], [-6.39, 6.16, 14.16], [-3.94, 6.18, 17.61], [-6.39, -3.67, 17.85], [-2.14, 3.71, 7.44], [-8.55, -4.93, 8.9], [-8.55, 4.94, 10.8], [-6.41, -3.7, 12.62], [-8.56, -4.94, 14.16], [-8.54, 4.7, 16.58], [-8.77, -4.8, 20.39], [-4.27, 7.41, 7.44], [-2.13, 6.18, 8.9], [-8.55, -2.46, 10.8], [-8.55, 0.0, 12.62], [-2.12, 6.15, 14.12], [-1.47, 4.24, 18.05], [-1.52, 7.94, 20.22], [-4.27, 0.0, 7.44], [-2.13, -1.23, 8.9], [-2.13, 8.64, 10.8], [0.0, 0.0, 12.62], [-2.11, -1.21, 14.13], [-1.99, 8.33, 16.52], [-4.09, -0.24, 18.69], [-5.78, 4.68, 32.94], [-2.57, 0.96, 31.36], [-5.27, 1.89, 31.36], [-3.1, 3.76, 31.36], [-5.79, 4.66, 29.62], [-3.65, 2.2, 29.16], [-6.86, 1.58, 28.62], [-4.71, 3.43, 26.94], [-7.39, 4.36, 26.94], [-4.18, 0.65, 26.94], [-6.85, 1.57, 25.22], [-5.78, 4.6, 24.77], [-3.64, 2.2, 24.11], [-6.87, 5.9, 22.69], [-4.17, 4.96, 22.62], [-6.32, 3.08, 22.39], [-3.66, 2.35, 20.6], [-1.64, -0.04, 20.31], [-4.71, -0.88, 32.94], [-3.63, 6.51, 31.36], [-6.33, 7.44, 31.36], [-4.17, 9.31, 31.36], [-4.72, -0.89, 29.62], [-4.71, 7.75, 29.16], [-5.79, -3.97, 28.62], [-3.65, -2.12, 26.94], [-6.32, -1.2, 26.94], [-5.25, 6.2, 26.94], [-5.77, -3.96, 25.32], [-4.72, -0.88, 24.75], [-4.68, 7.74, 24.05], [-5.72, 0.34, 22.48], [-3.12, -0.56, 22.55], [-5.19, -2.45, 22.57], [-5.02, 8.24, 20.42], [-2.91, 5.52, 20.19], [-10.05, 0.97, 32.94], [-6.84, -2.75, 31.36], [-9.54, -1.81, 31.36], [-7.38, 0.06, 31.36], [-10.06, 0.96, 29.62], [-7.92, -1.51, 29.16], [-2.58, 5.28, 28.62], [-8.99, -0.27, 26.94], [-3.11, 8.06, 26.94], [-8.46, -3.05, 26.94], [-2.56, 5.27, 25.31], [-10.04, 0.99, 24.71], [-7.94, -1.49, 24.07], [-2.55, 9.62, 22.37], [-8.39, 1.19, 22.39], [-2.09, 6.78, 22.61], [-7.31, -1.57, 20.54], [-5.84, -4.36, 20.41], [-8.98, -4.58, 32.94], [-7.91, 2.81, 31.36], [-10.61, 3.74, 31.36], [-8.45, 5.61, 31.36], [-8.99, -4.59, 29.62], [-8.99, 4.05, 29.16], [-1.51, -0.27, 28.62], [-7.92, -5.83, 26.94], [-2.05, 2.5, 26.94], [-9.52, 2.5, 26.94], [-1.5, -0.3, 25.27], [-9.03, -4.56, 24.76], [-8.99, 4.03, 24.01], [-1.53, 4.11, 22.32], [-7.35, -4.21, 22.68], [-1.01, 1.25, 22.63], [-8.84, 3.67, 20.29], [-6.77, 1.5, 20.12]], "largest_force_eV_per_A": 0.046}, "notes_on_the_results": {"warnings": ["Bi₄Se₃ has few states at its Fermi level, which its faces, strain or doping can therefore move, and it's calculated without spin–orbit coupling.", "The joined cell has rearranged, moving an atom of Bi in Bi₄Se₃ by 3.3 Å, and another search could end elsewhere.", "In the joined cell, through much of the slab of Bi₄Se₃, some distances between neighbours have changed by about 1.0 Å beyond any strain, so it may no longer have the structure that is named."]}, "run_times": ["structure search with the learned potential PET-MAD and D3 (121 atoms): 302 s on 16 vCPUs (AMD EPYC).", "r²SCAN+rVV10 relaxation of a slab in our DFT code, 5 runs (49 to 121 atoms): 25 to 836 s each on 16 vCPUs (AMD EPYC, Intel Xeon).", "r²SCAN+rVV10 single point of a slab in our DFT code, 3 runs (121 atoms): 387 to 602 s each on 60 vCPUs (AMD EPYC, Intel Xeon).", "r²SCAN+rVV10 single point of a slab in our DFT code, 2 runs (49 atoms): 68 to 80 s each on 16 vCPUs (AMD EPYC, Intel Xeon).", "r²SCAN+rVV10 relaxation of a slab in our DFT code, 2 runs (72 atoms): 327 to 366 s each on 16 vCPUs (Intel Xeon).", "r²SCAN+rVV10 single point of a slab in our DFT code, 2 runs (72 atoms): 763 to 935 s each on 16 vCPUs (AMD EPYC)."]}